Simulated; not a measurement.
{"formula": "BiCuW2O8", "space_group": "P-1", "property": "infrared spectrum", "method": {"name": "r²SCAN, from the harmonic vibrations at Γ and the Born charges", "program": "dft", "known_error": "In our tests of r²SCAN on 200 measured infrared and Raman lines of 41 crystals, half of the frequencies were within 1.6% and nine in ten within 7%, soft ones worst, but no intensity was compared with a measurement."}, "notes": ["By symmetry, the optical modes are 15Ag, seen in Raman spectra alone; and 18Au, seen in infrared spectra alone.", "Only a few kinds of bond are examined in naming a mode's motion, so it may also stretch others.", "The lines are at their harmonic, transverse frequencies. Stability away from Γ wasn't calculated. Intensities are areas, averaged over directions and for a mole of the formula as it's written. A relative one has the largest as 100, and is null where symmetry forbids the line. Only the main shares of the kinetic energy are given.", "The values leave out spin–orbit coupling.", "The remaining notes are on the crystal's structure and ground state.", "A measured crystal that otherwise matches it is reported with a distortion to a lower symmetry, which the calculated one lacks.", "r²SCAN binds monovalent Cu in oxides too weakly against divalent Cu and the metal, by about 0.1 eV for each Cu atom in our test against measurement. So it makes Cu₂O unstable against CuO and Cu, though the real one is stable.", "r²SCAN puts Cu's and Ag's filled d levels too high, so such a compound's gap is typically 0.8 to 1.5 eV too narrow, and can close.", "With spin–orbit coupling a gap in r²SCAN is usually too narrow, so it needn't be nearer the real one than the gap without."], "structure": {"cell": {"a": 5.01, "b": 6.052, "c": 6.161, "alpha": 109.45, "beta": 92.08, "gamma": 112.49}, "sites": [["Bi", "1a", 0, 0, 0], ["Cu", "1f", 0.5, 0, 0.5], ["W", "2i", 0.2443, 0.4767, 0.6667], ["O", "2i", 0.003, 0.254, 0.7759], ["O", "2i", 0.032, 0.6899, 0.6623], ["O", "2i", 0.4608, 0.2968, 0.5227], ["O", "2i", 0.4965, 0.7255, 0.9244]], "relaxed_in": "r²SCAN", "starting_structure": "a measured one from the Crystallography Open Database"}, "values": {"infrared_active_lines": 18, "strongest_line_cm-1": 732, "its_intensity_km_per_mol": 3262, "total_intensity_km_per_mol": 14930, "highest_polar_longitudinal_frequency_cm-1": 889, "lines": [{"frequency_cm-1": 42, "symmetry": "Au", "relative_intensity": 2, "raman_active": false, "kinetic_energy": "Cu 86%"}, {"frequency_cm-1": 72, "symmetry": "Au", "relative_intensity": 23, "raman_active": false, "kinetic_energy": "Bi 65%, W 16%, O 15%"}, {"frequency_cm-1": 77, "symmetry": "Au", "relative_intensity": 5, "raman_active": false, "kinetic_energy": "Bi 64%, W 18%"}, {"frequency_cm-1": 95, "symmetry": "Au", "relative_intensity": 13, "raman_active": false, "kinetic_energy": "Bi 61%, Cu 21%"}, {"frequency_cm-1": 102, "symmetry": "Au", "relative_intensity": 5, "raman_active": false, "kinetic_energy": "Cu 67%, W 16%"}, {"frequency_cm-1": 106, "symmetry": "Ag", "relative_intensity": null, "raman_active": true, "kinetic_energy": "W 81%, O 19%"}, {"frequency_cm-1": 129, "symmetry": "Ag", "relative_intensity": null, "raman_active": true, "kinetic_energy": "O 63%, W 37%"}, {"frequency_cm-1": 150, "symmetry": "Ag", "relative_intensity": null, "raman_active": true, "kinetic_energy": "W 50%, O 50%"}, {"frequency_cm-1": 170, "symmetry": "Au", "relative_intensity": 13, "raman_active": false, "kinetic_energy": "O 89%"}, {"frequency_cm-1": 205, "symmetry": "Au", "relative_intensity": 7, "raman_active": false, "kinetic_energy": "O 62%, Cu 32%"}, {"frequency_cm-1": 213, "symmetry": "Ag", "relative_intensity": null, "raman_active": true, "kinetic_energy": "O 80%, W 20%"}, {"frequency_cm-1": 215, "symmetry": "Au", "relative_intensity": 7, "raman_active": false, "kinetic_energy": "O 96%"}, {"frequency_cm-1": 222, "symmetry": "Ag", "relative_intensity": null, "raman_active": true, "kinetic_energy": "W 72%, O 28%"}, {"frequency_cm-1": 238, "symmetry": "Au", "relative_intensity": 14, "raman_active": false, "kinetic_energy": "O 76%, Cu 15%"}, {"frequency_cm-1": 251, "symmetry": "Ag", "relative_intensity": null, "raman_active": true, "kinetic_energy": "O 99%"}, {"frequency_cm-1": 281, "symmetry": "Au", "relative_intensity": 22, "raman_active": false, "kinetic_energy": "O 76%, W 17%"}, {"frequency_cm-1": 300, "symmetry": "Au", "relative_intensity": 20, "raman_active": false, "kinetic_energy": "O 86%"}, {"frequency_cm-1": 304, "symmetry": "Ag", "relative_intensity": null, "raman_active": true, "kinetic_energy": "O 95%"}, {"frequency_cm-1": 332, "symmetry": "Au", "relative_intensity": 45, "raman_active": false, "kinetic_energy": "O 72%, W 22%"}, {"frequency_cm-1": 334, "symmetry": "Ag", "relative_intensity": null, "raman_active": true, "kinetic_energy": "O 91%"}, {"frequency_cm-1": 376, "symmetry": "Ag", "relative_intensity": null, "raman_active": true, "kinetic_energy": "O 96%"}, {"frequency_cm-1": 379, "symmetry": "Au", "relative_intensity": 6, "raman_active": false, "kinetic_energy": "O 96%"}, {"frequency_cm-1": 435, "symmetry": "Au", "relative_intensity": 21, "raman_active": false, "kinetic_energy": "O 77%, Cu 19%"}, {"frequency_cm-1": 472, "symmetry": "Ag", "relative_intensity": null, "raman_active": true, "kinetic_energy": "O 98%"}, {"frequency_cm-1": 547, "symmetry": "Ag", "relative_intensity": null, "raman_active": true, "kinetic_energy": "O 100%", "motion": "stretches W–O"}, {"frequency_cm-1": 562, "symmetry": "Au", "relative_intensity": 69, "raman_active": false, "kinetic_energy": "O 91%", "motion": "stretches W–O"}, {"frequency_cm-1": 655, "symmetry": "Ag", "relative_intensity": null, "raman_active": true, "kinetic_energy": "O 98%", "motion": "stretches W–O"}, {"frequency_cm-1": 732, "symmetry": "Au", "relative_intensity": 100, "raman_active": false, "kinetic_energy": "O 89%", "motion": "stretches W–O"}, {"frequency_cm-1": 735, "symmetry": "Au", "relative_intensity": 70, "raman_active": false, "kinetic_energy": "O 89%", "motion": "stretches W–O"}, {"frequency_cm-1": 781, "symmetry": "Ag", "relative_intensity": null, "raman_active": true, "kinetic_energy": "O 93%", "motion": "stretches W–O"}, {"frequency_cm-1": 787, "symmetry": "Ag", "relative_intensity": null, "raman_active": true, "kinetic_energy": "O 95%", "motion": "stretches W–O"}, {"frequency_cm-1": 850, "symmetry": "Au", "relative_intensity": 16, "raman_active": false, "kinetic_energy": "O 99%", "motion": "stretches W–O"}, {"frequency_cm-1": 891, "symmetry": "Ag", "relative_intensity": null, "raman_active": true, "kinetic_energy": "O 97%", "motion": "stretches W–O"}]}, "ground_state": {"method": "r²SCAN", "program": "dft", "energy_above_hull_meV_per_atom": 28, "magnetic_order": "none"}, "notes_on_the_results": {"notes": ["The Born charges, as means over directions and each element's atoms, are 5.83 for Bi, 0.77 for Cu, 6.38 for W and −2.42 for O. A line's dipole needn't follow from the mean Born charges, since their principal values run from 4.21 to 7.46 for Bi, from 0.27 to 1.32 for Cu and from −5.50 to −0.76 for O.", "The remaining notes are on the crystal's structure and ground state.", "The crystal's relaxation began in space group P1 with 12 atoms in the primitive cell, and ended within 0.03 Å of the higher symmetry of space group P-1."]}, "run_times": {"this_property": ["r²SCAN DFPT Γ-point phonons, permittivity and Born charges with their ground state (12 atoms, 150 k-points, further k-points of its own for the field's response): 81 s on 16 vCPUs (AMD EPYC)."]}}